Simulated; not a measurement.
{"formula": "Ca5Ga2Sb", "space_group": "I4/mcm", "property": "magnetic ground state among collinear orders", "method": {"name": "r²SCAN", "program": "dft", "known_error": "On metals with no moment on V to Ni or in an f shell in our tests, it told rightly whether a magnet has a net moment or is an antiferromagnet in 4 of 7, gave moments to 7 of 18 that have no magnetic order, and made weak magnets' moments several times too large. Its competing phases and elements may have used any of our builds. Put on one zero, their energies agreed within 0.13 meV per atom in nine of ten, but about one magnetic run in fifty ended in another state."}, "notes": ["The moments are spins alone, and a site's is that within a sphere whose radius is about 0.4 of its atom's shortest bond.", "A label such as Ca1 counts that element's sites, in the structure's order.", "The values with spin–orbit coupling rest on a further run, with no atom moved and the spins started along c. All the others leave it out.", "The polarisation is averaged over about 0.1 eV."], "caution": "Some of these results are doubtful; see the notes after them.", "values": {"magnetic_order": "ferromagnetic", "kind_of_order_is_decided_in_this_method": false, "net_moment_μB_per_formula_unit": 1.96, "magnetisation_T": 0.098, "site_moments_μB": {"Ca1": 0.08, "Ca2": 0.09, "Ga": 0.08, "Sb": 0.05}, "spin_polarisation_at_fermi_level_percent": 5, "with_spin_orbit": {"net_spin_moment_μB_per_formula_unit": 1.94}, "without_it_on_the_same_k_points": {"net_spin_moment_μB_per_formula_unit": 1.94}, "list_of_orders": [{"order": "parallel spins", "energy_meV_per_magnetic_atom": 0}, {"order": "no moments", "energy_meV_per_magnetic_atom": 8.6}]}, "structure": {"cell": {"a": 8.065, "c": 14.413}, "sites": [["Ca", "4c", 0, 0, 0], ["Ca", "16l", 0.1753, 0.6753, 0.1379], ["Ga", "8h", 0.3872, 0.8872, 0], ["Sb", "4a", 0, 0, 0.25]], "relaxed_in": "r²SCAN", "starting_structure": "a calculated one from the Alexandria database"}, "ground_state": {"method": "r²SCAN", "program": "dft", "energy_above_hull_meV_per_atom": 10}, "notes_on_the_results": {"notes": ["By their coarse meshes of k-points, the list's energies can be several meV off.", "The magnetic order is undecided, since the lowest states are too close to rank with confidence. One of them has a net moment of 0.4 μB per formula unit, and the values are for another. DFT often gives a metal weak moments that the real one lacks, so this one's may not be real.", "No state is clearly lower than this one, of those found from seven collinear starts. The list's distances and energies, per Ca or Ga or Sb atom, are from rougher runs with fewer k-points, on the structure relaxed from parallel spins. With the full k-points, and relaxed only where that promised a gain, the best other state lies 8.0 meV per Ca or Ga or Sb atom higher. One rougher run, whose opposed spins are slight within the atomic spheres, ended 1.7 meV per Ca or Ga or Sb atom above parallel spins, and isn't counted among the other states. So parallel spins may lead by less or not at all."]}}